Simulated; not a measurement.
{"formula": "ScAu2Zn2Ga2", "space_group": "R-3m", "property": "Bader charges", "method": {"name": "r²SCAN, with Bader's analysis of the density", "program": "our DFT code", "known_error": "In our tests on over 100 crystals, our DFT code's and VASP's mean charges of an element differed by 0.01 e in the median, and by about 0.3 e at most, in perchlorates, where our DFT code's match a calculation with all the electrons."}, "notes": ["A Bader charge is not an oxidation state: in a salt it's usually smaller, and in an alloy it also counts how the atoms share the space.", "Our own script averages the atoms' charges, and gives any maximum of the density on a bond between two like atoms of a non-metal or metalloid to those atoms.", "Electrons between the atoms, as in an electride, count as an atom's unless the density has a maximum there.", "The values leave out spin–orbit coupling."], "structure": {"cell": {"a": 4.398, "c": 21.72}, "sites": [["Sc", "3a", 0, 0, 0], ["Au", "6c", 0, 0, 0.2542], ["Zn", "6c", 0, 0, 0.1341], ["Ga", "6c", 0, 0, 0.395]], "relaxed_in": "r²SCAN", "starting_structure": "a calculated one from the Alexandria database"}, "values": {"mean_charges_e": {"Sc": 1.54, "Au": -1.32, "Zn": 0.37, "Ga": 0.17}, "mean_basin_volumes_Å3": {"Sc": 11.0, "Au": 24.0, "Zn": 15.1, "Ga": 16.1}}, "ground_state": {"method": "r²SCAN", "program": "our DFT code", "energy_above_hull_meV_per_atom": 26, "magnetic_order": "none"}, "run_times": {"this_property": ["Our DFT code, r²SCAN single point with Bader charges (7 atoms, 864 k-points): 24 s on 4 vCPUs (AMD EPYC)."]}}